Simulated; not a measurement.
{"step": "CH3C(CH2)CH3* → CH3C(CH)CH3* + H*", "face": "tetragonal MoSi₂(110)", "about": "Part of a network of reactions for the thermal atomic layer deposition of MoSi2 on itself. The slab was cut from the crystal at rev-vdW-DF2's lattice (a = 3.215, c = 7.867 Å), and is 6.8 Å thick, with its lowest 50% of atoms held and Mo and Si outermost. In rev-vdW-DF2 its surface energy is 8% above that of the lowest face that was tried, (112), at chemical potentials midway between those of the film's equilibria with its two neighbouring solids. In rev-vdW-DF2's tests of this slab with Cl, CO and an adatom, a finer k-mesh than the energies' moved an energy of adsorption by up to 0.005 eV (0.2%), a wider cell (where the site was the same) by 0.007 eV (0.3%), and more held layers by 0.04 eV (2.1%), where the percentages are of those energies' mean size. The film is taken to be this form of the crystal, though it may grow in another, or be amorphous.", "method": "Plane-wave PAW DFT in our DFT code. rev-vdW-DF2 made the structures and vibrations, from starts that learned potentials proposed, and r²SCAN+rVV10, optB88-vdW and RPBE are single points on those structures. optB88-vdW is close kin to rev-vdW-DF2, so their agreement shows little, and RPBE has no dispersion, so it binds large fragments too weakly. A star marks what is adsorbed. Each fragment is alone in its cell on a clean face, where a film that grows is crowded and rough. Energies are electronic, with no zero-point energy unless they say so. The slab is Mo28Si56, with its lowest 42 atoms held, in a cell of 1.25 nm² by 25 Å, with a dipole correction. Its k-mesh is 2×2 shifted for structures and 3×3 for energies, which are extrapolated from a Gaussian smearing of 0.2 eV. Each energy had a search for lower electronic states. rev-vdW-DF2's also tested for a magnet, and the other methods have spin only where it found one. Wavenumbers are with the slab held still, so by the reduced mass the stretch of a bond to one of its atoms is too low, by up to about half where that atom is much the lighter. Reactants and products are each at their lowest found, and apart, from runs that aren't among those timed here. Free molecules and solids were relaxed in rev-vdW-DF2 too, in cells and meshes of their own, and each method has one cutoff for them and the slab. Atoms count as bonded within 1.22 times the sum of their covalent radii plus 0.1 Å, and hollows of different stacking aren't told apart.", "search": "The learned potential PET-MAD began 18 scans and 40 guesses with the bonds half made, and refined the lowest, which it also tried at 24 other places. Another learned potential climbed from 32 copies of the lowest tops. DFT tried 2 of the lowest paths, and a lower one may exist. Moves between sites and conformers are taken to be faster than the step. One calculator jumped between all these structures, which is the likely cause of any warning on its trajectory's energy.", "known_errors": ["Against 15 barriers of small molecules on Ru, Rh, Ir and NiAl, derived from measurements (three are those of functionals that match molecular beams, one of them RPBE), the mean absolute error was 0.41 eV (46% of the mean size) in rev-vdW-DF2, 0.50 (55%) in r²SCAN+rVV10, 0.35 (39%) in optB88-vdW and 0.16 (18%) in RPBE. On average rev-vdW-DF2 put the 7 from the gas 0.56 eV (77%) too low, the 5 splittings on the surface 0.29 eV (31%) too low and the 3 recombinations 0.28 eV (22%) too high. In rev-vdW-DF2, 29 differences between them of over 0.2 eV (0.87 on average) were 58% off, and 86% had the right sign. So rev-vdW-DF2 missed our pass mark (0.2 eV and 25%, with differences under 50% off and 85% right in sign). RPBE met it. Trends between faces are barely tested. No measured case had a halogen, a precursor or a large ligand, or was on Mo or a silicide.", "A random 162 steps were searched again on PET-MAD alone, about three times as hard and from another seed. In rev-vdW-DF2 its top was over 0.1 eV lower (about 14% of a typical barrier) in 24, and that much higher in 11. Only 10 of the lower ones were converged saddles that lead to the products, and those were at most 0.5 eV lower.", "As a test of the program alone, VASP made r²SCAN+rVV10 single points on the same structures for 1099 steps of smaller fragments without spin. Its barriers differed from our DFT code's by a mean 0.004 eV (0.6% of their mean size), and by at most 0.03."], "outcome": "The top is a saddle that was converged on DFT's forces, with a negative curvature along its mode. DFT relaxations from its two sides gave the structures before and after it. Those could stop at 0.05 eV/Å, so either may be a shelf and no true minimum.", "top_above_the_reactants_eV": {"rev-vdW-DF2": 0.57, "r²SCAN+rVV10": 0.67, "optB88-vdW": 0.59, "RPBE": 0.61, "range": "0.10 eV, 16% of their mean size (0.10 eV without RPBE)"}, "top_above_the_free_molecule_eV": {"rev-vdW-DF2": -0.59, "r²SCAN+rVV10": -0.63, "optB88-vdW": -0.49, "RPBE": 0.77, "range": "1.40 eV, 226% of their mean size (0.14 eV without RPBE)", "signs": "differ, but only by RPBE's"}, "reaction_energy_eV": {"rev-vdW-DF2": 0.2, "r²SCAN+rVV10": 0.28, "optB88-vdW": 0.18, "RPBE": 0.23, "range": "0.10 eV, 45% of their mean size (0.10 eV without RPBE)", "signs": "agree"}, "rates": {"about": "By transition-state theory, at kT/h over the highest in free energy of the top and the two sides, with no tunnelling, diffusion or count of equivalent paths. Where two fragments meet, a constant is per site, and is to be multiplied by both coverages. The adsorbate's atoms vibrate harmonically on a rigid slab, with imaginary modes and those under 50 cm⁻¹ raised to that, which understates the entropy of what is loosely bound.", "°C": [200, 300, 400], "forward": {"rev-vdW-DF2_zero_point_change_to_the_top_eV": -0.14, "rev-vdW-DF2_prefactor_over_the_top_at_300_°C_per_s": "1.2e+13", "log10_rate_constant_per_s": {"rev-vdW-DF2": [8.3, 9.2, 9.9], "r²SCAN+rVV10": [7.3, 8.4, 9.2], "optB88-vdW": [8.1, 9.1, 9.7], "RPBE": [7.9, 8.9, 9.6], "range": [1.0, 0.8, 0.7], "range_without_RPBE": [1.0, 0.8, 0.7]}}, "backward": {"rev-vdW-DF2_zero_point_change_to_the_top_eV": 0.03, "rev-vdW-DF2_prefactor_over_the_top_at_300_°C_per_s": "3.8e+12", "log10_rate_constant_per_s": {"rev-vdW-DF2": [8.4, 9.1, 9.6], "r²SCAN+rVV10": [8.2, 9.0, 9.5], "optB88-vdW": [7.9, 8.7, 9.3], "RPBE": [8.2, 9.0, 9.5], "range": [0.5, 0.4, 0.3], "range_without_RPBE": [0.5, 0.4, 0.3]}}, "from_the_gas": {"about": "Of an ideal gas that is trapped at every collision, and then either leaves or takes this step, on 15 sites a nm².", "collisions_per_site_and_s_at_10_Pa": [11000.0, 9800.0, 9000.0], "log10_chance_per_collision": {"rev-vdW-DF2": [0.0, -0.1, -0.3], "r²SCAN+rVV10": [0.0, 0.0, -0.2], "optB88-vdW": [0.0, -0.4, -0.9], "RPBE": [-12.5, -11.2, -10.3], "range": [12.5, 11.2, 10.1], "range_without_RPBE": [0.0, 0.4, 0.7]}}}, "in_rev-vdW-DF2": {"apart": {"CH3C(CH2)CH3*": "C to 1 Mo and 1 Si; H to 1 Mo (×2); C to 1 Si", "CH3C(CH)CH3*": "C to 1 Mo and 1 Si; C to 1 Si; H to 1 Mo", "H*": "H to 1 Mo"}, "along_the_path": {"before": {"eV_against_the_top_on_the_structures_mesh": -0.56, "parting_C1–H2_Å": 1.16, "bonded": "C to 1 Mo and 1 Si; H to 1 Mo (×2); C to 1 Si"}, "top": {"eV_against_the_top_on_the_structures_mesh": 0.0, "parting_C1–H2_Å": 1.75, "bonded": "C to 1 Mo and 1 Si; H to 1 Mo (×2); C to 1 Si"}, "after": {"eV_against_the_top_on_the_structures_mesh": -0.21, "parting_C1–H2_Å": 2.58, "bonded": "C to 1 Mo and 1 Si; H to 1 Mo (×2); C to 1 Si"}}, "at_the_top": {"bonds_to_the_slab_Å": {"C1–Si(s)": [1.89], "C1–Mo(s)": [2.39], "H2–Mo(s)": [1.75], "C4–Si(s)": [1.97], "H12–Mo(s)": [2.07]}, "own_bonds_Å": {"C1–C4": 1.52, "C4–C5": 1.53, "C4–C9": 1.53}, "bader_charge_e": -1.54, "bader_charges_e": {"C1": -0.84, "C4": -0.48, "C5": 0.01, "C9": -0.02}, "work_function_eV": {"clean": 4.45, "with_it": 4.16}, "d_band_centre_of_the_bonded_atoms_when_clean_eV": -0.11, "largest_move_of_a_slab_atom_Å": 0.22, "wavenumbers_cm-1": "812i 118 157 188 241 259 286 384 404 435 483 537 635 803 889 910 925 964 1040 1095 1141 1169 1301 1343 1374 1422 1428 1495 1756 2594 2894 2899 2932 2959 2988 2994", "structure_Å": "C1 0.00 0.00 1.63; H2 -0.40 1.70 1.67; H3 0.71 0.17 2.46; C4 -1.38 -0.52 1.99; C5 -2.15 0.33 3.00; H6 -2.23 1.38 2.68; H7 -1.63 0.32 3.97; H8 -3.17 -0.06 3.15; C9 -1.35 -1.96 2.52; H10 -0.85 -2.01 3.50; H11 -2.36 -2.39 2.64; H12 -0.70 -2.67 1.92; Si(s) 0.72 -0.88 0.12; Mo(s) -0.19 1.68 -0.07; Si(s) -2.06 -0.39 0.14; Mo(s) -1.09 -2.97 -0.09"}}, "notes": ["In RPBE the reactant lies above the free molecule at this structure, so that method's rates here mean little.", "No barrier was sought between the gas and its adsorbed state."], "run_times": ["a search for a fragment's poses with the learned potential PET-MAD (96 atoms): 460 s on 16 vCPUs (Intel Xeon).", "a search for a step's saddles with the learned potential PET-MAD (96 atoms): 1,395 s on 16 vCPUs (AMD EPYC).", "rev-vdW-DF2 search for a saddle and its ends in our DFT code, with the learned potential PET-MAD choosing the steps (96 atoms): 1,389 s on 16 vCPUs (Intel Xeon).", "rev-vdW-DF2 relaxation of a slab in our DFT code (84 atoms): 23 s on 16 vCPUs (AMD EPYC).", "rev-vdW-DF2 single point on a slab in our DFT code, with a search for lower electronic states, 3 runs (84 to 96 atoms): 23 to 313 s each on 16 vCPUs (AMD EPYC).", "r²SCAN+rVV10 single point on a slab in our DFT code, with a search for lower electronic states, 2 runs (84 to 96 atoms): 89 to 205 s each on 16 vCPUs (AMD EPYC, Intel Xeon).", "optB88-vdW single point on a slab in our DFT code, with a search for lower electronic states, 2 runs (84 to 96 atoms): 34 to 91 s each on 16 vCPUs (AMD EPYC, Intel Xeon).", "RPBE single point on a slab in our DFT code, with a search for lower electronic states, 2 runs (84 to 96 atoms): 37 to 45 s each on 16 vCPUs (AMD EPYC, Intel Xeon).", "searches for saddles and their ends with a learned potential, and not DFT (96 atoms): 19 s on one shared H100.", "rev-vdW-DF2 force constants of an adsorbate by finite differences in our DFT code, 2 runs (96 atoms): 575 to 599 s each on 16 vCPUs (AMD EPYC)."]}